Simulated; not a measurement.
{"formula": "ScCoCuSi2", "space_group": "I-4m2", "property": "relaxed structure and formation energy", "method": {"name": "r²SCAN", "program": "dft", "known_error": "On magnetic metals in our tests, it missed measured formation enthalpies by 0.08 eV per atom and volumes by 2% on average. Its competing phases and elements may have used any of our builds. Put on one zero, their energies agreed within 0.13 meV per atom in nine of ten, but about one magnetic run in fifty ended in another state."}, "notes": ["A learned potential took the relaxation's first steps, and DFT finished it. No distortion of lower symmetry was looked for, except any that an order of spins or orbitals brings, so the crystal may be unstable against one.", "The hull is built from a list of measured and predicted phases of these elements, in the same method. Most of those were relaxed by a learned potential and then loosely by DFT, which in a few left the potential's cell as it was.", "In our tests the cohesive energies of 22 transition metals missed by 0.4 eV per atom on average, and a compound carries its elements' errors in proportion.", "The states at the Fermi level are averaged over about 0.1 eV.", "The formation energy is relative to hcp Sc (ferromagnetic in r²SCAN, unlike the real metal; the moments lower that metal by about 40 meV per Sc atom), ferromagnetic fcc Co (lower in r²SCAN than its usual form), fcc Cu and diamond Si.", "Our list of phases has no other structure of this formula, so none was compared.", "r²SCAN puts the magnetic metals Cr, Fe and Co too low in energy beside many of their compounds, so one that has been made can seem unstable, most of all where that element is among its competing phases. In our tests, the formation energies of CoSb, Co₂P, Zr₂Co, HfCo₂, FeGe, FeSi and Cr₃Si lay about 0.1 to 0.2 eV per atom above measured ones, but those of Pt's alloys with Cr or Fe (CrPt₃, FePt, FePt₃ and Fe₃Pt) lay about as far below.", "r²SCAN can give a metal moments that are too large, or that the real one lacks, and can choose the wrong order."], "structure": {"cell": {"a": 3.778, "c": 9.868}, "sites": [["Sc", "2a", 0, 0, 0], ["Co", "2c", 0, 0.5, 0.25], ["Cu", "2d", 0, 0.5, 0.75], ["Si", "4e", 0, 0, 0.3829]], "relaxed_in": "r²SCAN", "before_relaxation": {"source": "a calculated one from the Alexandria database", "space_group": "I-4m2", "cell": {"a": 3.826, "c": 9.745}, "sites": [["Sc", "2a", 0, 0, 0], ["Co", "2c", 0, 0.5, 0.25], ["Cu", "2d", 0, 0.5, 0.75], ["Si", "4e", 0, 0, 0.3811]]}}, "values": {"formation_energy_eV_per_atom": -0.574, "energy_above_hull_meV_per_atom": 60, "cohesive_energy_eV_per_atom": 4.97, "band_gap_eV": 0.0, "states_at_fermi_level_per_eV_per_atom": 0.31, "unenhanced_sommerfeld_coefficient_mJ_per_K2_per_mol_of_atoms": 0.73, "density_g_per_cm3": 5.27, "volume_Å3_per_atom": 14.08, "magnetic_order": "ferromagnetic", "kind_of_order_is_decided_in_this_method": true, "net_moment_μB_per_formula_unit": 1.34, "dimensions_of_bonding": 3, "is_polar": false, "nearest_neighbours_Å": {"Co–Si": 2.3, "Cu–Si": 2.3, "Sc–Si": 2.91}, "neighbours": {"Sc": "8 Si at 2.91 Å, 4 Co at 3.11 Å and 4 Cu at 3.11 Å", "Co": "4 Si at 2.30 Å, 4 Cu at 2.67 Å and 4 Sc at 3.11 Å [distorted cuboctahedron]", "Cu": "4 Si at 2.30 Å, 4 Co at 2.67 Å and 4 Sc at 3.11 Å [distorted cuboctahedron]", "Si": "2 Co at 2.30 Å, 2 Cu at 2.30 Å, 1 Si at 2.31 Å and 4 Sc at 2.91 Å"}, "shortest_distances_of_other_pairs_Å": {"Sc–Sc": 3.78, "Co–Co": 3.78, "Cu–Cu": 3.78}, "lowest_mixture_of_other_formulas": [{"formula": "Sc3Cu4Si4", "space_group": "Immm", "share_of_atoms": 0.55, "formation_energy_eV_per_atom": -0.652, "structure_is_from": "the Materials Project"}, {"formula": "ScCo2Si2", "space_group": "I4/mmm", "share_of_atoms": 0.25, "formation_energy_eV_per_atom": -0.72, "structure_is_from": "the Materials Project"}, {"formula": "CoSi", "space_group": "P2_13", "share_of_atoms": 0.2, "formation_energy_eV_per_atom": -0.479, "structure_is_from": "the Materials Project"}], "energy_above_that_mixture_meV_per_atom": 60}, "run_times": {"relaxation_and_ground_state": ["The learned potential PET-OMat, first guess at the structure, which DFT may not use (5 atoms): 8 s on 4 vCPUs (AMD EPYC).", "r²SCAN single point, 8 runs: from 8 s (5 atoms, 800 k-points, light settings) to 53 s (5 atoms, 1,600 k-points, spin-polarised) on 4 vCPUs (Intel Xeon), summing to 3.2 min.", "r²SCAN single point, 4 runs (spin-polarised): from 13 s (10 atoms, 400 k-points, light settings) to 34 s (20 atoms, 256 k-points, light settings) on 16 vCPUs (AMD EPYC), summing to 80 s.", "r²SCAN relaxation (5 atoms, 576 k-points, spin-polarised, 6 steps): 23 s on 4 vCPUs (Intel Xeon).", "r²SCAN relaxation (10 atoms, 784 k-points, spin-polarised, 4 steps): 23 s on 16 vCPUs (AMD EPYC).", "r²SCAN single point with band energies (5 atoms, 1,568 k-points, bands at 284 k-points, spin-polarised): 16 s on 16 vCPUs (AMD EPYC).", "Together these used 47 vCPU-minutes."]}}